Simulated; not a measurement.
{"formula": "V3S", "space_group": "P4_2/nbc", "property": "electric field gradients and quadrupole couplings", "method": {"name": "r²SCAN", "program": "dft", "known_error": "In our tests on 74 crystals, 83 quadrupole couplings of various elements lay typically 10% from the measured ones, and within 25% four times in five, though small ones can be far off."}, "notes": ["The gradients are for atoms at rest. Vzz is the tensor's principal value of largest size. A coupling is the size of eQVzz/h, for the isotope's tabulated quadrupole moment Q (Stone, IAEA, INDC(NDS)-0833, 2021). A site's number counts its element's sites in the structure's order."], "caution": "Some of these results are doubtful; see the notes after them.", "values": {"sites": {"V1": {"Vzz_1e21_V_per_m2": 3.82, "asymmetry": 0.99, "isotope": "51V", "quadrupole_coupling_size_MHz": 4.8, "highest_NQR_line_MHz": 0.921}, "V2": {"Vzz_1e21_V_per_m2": -4.59, "asymmetry": 0.28, "Vzz_axis": "at 74° to its shortest bond (to S)", "isotope": "51V", "quadrupole_coupling_size_MHz": 5.77, "highest_NQR_line_MHz": 1.23}, "V3": {"Vzz_1e21_V_per_m2": 3.26, "asymmetry": 0.02, "Vzz_axis": "at 21° to its shortest bond (to S)", "isotope": "51V", "quadrupole_coupling_size_MHz": 4.09, "highest_NQR_line_MHz": 0.877}, "S": {"Vzz_1e21_V_per_m2": 2.07, "asymmetry": 0.56, "isotope": "33S", "quadrupole_coupling_size_MHz": 3.48, "highest_NQR_line_MHz": 1.83}}}, "structure": {"origin_choice": 2, "cell": {"a": 9.276, "c": 4.625}, "sites": [["V", "8h", 0.6026, 0.25, 0], ["V", "8j", 0.0471, 0.0471, 0.25], ["V", "8j", 0.6603, 0.6603, 0.25], ["S", "8i", 0.5409, 0.25, 0.5]], "relaxed_in": "r²SCAN", "starting_structure": "a calculated one from the Materials Project"}, "ground_state": {"method": "r²SCAN", "program": "dft", "energy_above_hull_meV_per_atom": 32, "magnetic_order": "none"}, "notes_on_the_results": {"notes": ["By Löwdin's projections, V1's d orbitals hold 4.21 electrons, and dxy + dx²−y² − (dxz + dyz)/2 − dz² is +0.17, with z along the axis of Vzz; V2's d orbitals hold 4.09 electrons, and dxy + dx²−y² − (dxz + dyz)/2 − dz² is −0.13, with z along the axis of Vzz; V3's d orbitals hold 4.06 electrons, and dxy + dx²−y² − (dxz + dyz)/2 − dz² is +0.12, with z along the axis of Vzz. These counts move charge from anions to cations, so they compare only between sites with like neighbours, and to about 0.03 electron. A positive imbalance makes Vzz more positive, but uneven p orbitals, which aren't counted, often outweigh it.", "At S, a coarser mesh of k-points may change the gradient by up to a quarter, or by 0.04 × 10²¹ V/m² where it is small.", "Where the asymmetry is near 1, Vzz's sign and axis say little."]}, "run_times": {"this_property": ["r²SCAN single point with electric field gradients, 2 runs (32 atoms): 12 s (160 k-points) and 14 s (252 k-points) on 16 vCPUs (AMD EPYC).", "r²SCAN single point (32 atoms, 216 k-points): 42 s on 16 vCPUs (Intel Xeon).", "Together these used 18 vCPU-minutes."]}}